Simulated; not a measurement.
{"formula": "Rb2CePuSe4", "space_group": "P2/m", "property": "refractive index and optical absorption", "method": {"name": "r²SCAN+rVV10 by independent particles, moved to HSE06's gap, without excitons, local fields, phonons or spin–orbit coupling", "program": "dft", "known_error": "We have no test on magnets, and in our tests on 54 other crystals with direct gaps over 1.2 eV, it missed the refractive index measured below the gap by 3% on average."}, "notes": ["Spin–orbit coupling, which is left out, splits a partly filled f shell, and may change the gap and this spectrum markedly.", "The onsets share the error of HSE06's gap. We have no test on such magnets, and in our tests on four magnetic dioxides of actinides HSE06 missed the measured gap by 0.3 eV on average.", "Coordinates of k are in the reciprocal axes of the conventional cell.", "The remaining notes are on the crystal's structure and ground state.", "r²SCAN leaves the 4f electron of trivalent Ce at the Fermi level, which can make an insulator a metal. A partly filled 4f shell has several states in r²SCAN, and a calculation can end in one that is up to 0.1 eV per atom above the lowest.", "A partly filled 5f shell has several states in r²SCAN, and a calculation can end in one that is up to 0.1 eV per atom above the lowest, with another gap and another ranking of the magnetic orders.", "r²SCAN puts the filled 5f levels of plutonium too high and the empty ones too low, so the real gap may be much wider than r²SCAN's.", "r²SCAN+rVV10 can choose the wrong magnetic order, or give one to a crystal that really has none."], "caution": "Some of these results are doubtful; see the notes after them.", "structure": {"cell": {"a": 7.565, "b": 4.348, "c": 8.256, "beta": 107.78}, "sites": [["Rb", "1a", 0, 0, 0], ["Rb", "1e", 0.5, 0.5, 0], ["Ce", "1f", 0, 0.5, 0.5], ["Pu", "1g", 0.5, 0, 0.5], ["Se", "2m", 0.2373, 0, 0.7025], ["Se", "2n", 0.2701, 0.5, 0.3003]], "relaxed_in": "r²SCAN+rVV10", "starting_structure": "a calculated one from the Alexandria database"}, "values": {"refractive_index_at_long_wavelengths": 2.14, "electronic_permittivity": 4.59, "refractive_index_at_589_nm": 2.26, "refractive_index_at_589_nm_by_polarisation": {"nearly perpendicular to the ab plane": 2.1, "along b": 2.33, "at 4° from a": 2.35}, "birefringence_at_long_wavelengths": 0.162, "birefringence_at_589_nm": 0.245, "abbe_number": null, "onset_of_direct_absorption_at_1_per_μm_eV": 2.24, "onset_above_band_gap_eV": 0.02, "onset_of_direct_absorption_at_10_per_μm_eV": 3.13, "direct_absorption_at_589_nm_per_μm": 0, "efficiency_of_an_ideal_solar_cell_0.5_μm_thick_by_direct_absorption_percent": 11.3}, "ground_state": {"method": "r²SCAN+rVV10", "program": "dft", "energy_above_hull_meV_per_atom": 0, "magnetic_order": "ferromagnetic", "kind_of_order_is_decided_in_this_method": false}, "notes_on_the_results": {"notes": ["Every transition is moved up by 1.89 eV, which makes the least direct gap 2.24 eV, as in HSE06. That is also its band gap, to within 0.02 eV.", "The transition across r²SCAN+rVV10's least direct gap, at the zone-boundary point k = (0, 0.5, 0), is forbidden or nearly so: its Kane energy 2|p|²/m is under 0.01 eV. No transition at that point up to 3.0 eV higher has a mean Kane energy of 1 eV.", "Some polarisation reaches 1 per μm at 2.24 eV, but from 2.62 to 2.86 eV none does, and only at 3.43 eV do they all. The first polarisation lies nearly perpendicular to the bc plane and the last at 7° from c, 88° apart. In between, the strongest absorption falls back to 0.01 per μm, at 2.74 eV.", "Up to 9 eV, the mean ε₂, smoothed by 0.1 eV, has peaks of 0.27 at 2.4 eV, 1.1 at 3.2 eV, 5.6 at 6.4 eV and 6.8 at 8.4 eV.", "The mean index rises by 0.0494 from 656 to 486 nm, for an Abbe number of 25.5, which doesn't count, since the crystal absorbs at or near those wavelengths.", "The mean indices, the absorption, its onsets and the efficiency are from n and k averaged over the three principal polarisations, whose permittivities are the eigenvalues of the complex tensor. The electronic permittivity is the mean of those eigenvalues in the static limit, and so needn't be the mean index squared.", "Sunlight (AM1.5G) offers 10.3 mA/cm² above the band gap of 2.22 eV, of which a film 500 nm thick on a mirror, with no reflection at its front, absorbs 6.4. With only the radiative loss of a perfect absorber with that gap, a film's efficiency would be 11.3%. That is as uncertain as the absorption near the edge.", "The shift exceeds the gap that it corrects, so the strength of the absorption near the edge is uncertain. Where that absorption is strong, the index is uncertain too, even at long wavelengths. A first run for the spectrum, which isn't listed, settled in another electronic state. It was repeated from the ground state's saved density, and its time includes finding that density again. That density is from an SCF without the optical output, with a smearing of 0.05 eV, starting moments of up to 4.84 μB (the ground state's reach 4.84) and the setting mixing: {negative_modes: turned}, algorithm: direct_min. The listed iterations are the optical run's alone. The same happened to the run for the transitions at the least direct gap. In a magnet one shift for all transitions is crude, and those within an ion's own shell, which colour many such crystals, are missing. With Pu, spin–orbit coupling could lower the edge by anything from almost nothing to about 1.2 eV, and no value from this spectrum is corrected for that. If p, d or f levels of Pu form a band edge, spin–orbit coupling mixes them, which can brighten a weak or forbidden transition, though not one that parity forbids, and can shrink the spread between polarisations. r²SCAN+rVV10 misplaces the f levels of Ce and Pu, so the transitions from or to them are unreliable.", "A weaker band lies below the main absorption, and the onset at 1 per μm may be either's.", "The remaining notes are on the crystal's structure and ground state.", "The ground state's moments on plutonium are the spins alone, without the orbital moments that spin–orbit coupling brings. The real moments on plutonium, and their order, may be quite different, or they may vanish.", "The magnetic order is undecided, since the states that were compared may fill their orbitals differently.", "The electrons can settle in several states here, whose bands differ. The runs for r²SCAN+rVV10's bands were checked against the state that gives the energy, by their energy and their gap on its k-mesh.", "A further r²SCAN+rVV10 start on the same structure and k-points, with the DFT code's light search for a lower state, ended at the same energy. That search tries few states, and is no full test of this one's stability, so there may be a lower one, with other bands.", "The r²SCAN+rVV10 runs with spin–orbit coupling give no gap here, since they weren't set up from these bands."]}, "run_times": {"this_property": ["HSE06 single point with band energies, 2 runs (8 atoms, 45 k-points, bands at 8 k-points, spin-polarised): 7.5 to 23 min each on 16 vCPUs (Intel Xeon).", "PBEsol+U single point, 2 runs (8 atoms, 12 k-points, spin-polarised): 19 to 55 s each on 4 vCPUs (Intel Xeon).", "PBEsol+U search for the lowest filling of the orbitals (8 atoms, 12 k-points, spin-polarised, light settings): 95 s on 4 vCPUs (Intel Xeon).", "r²SCAN+rVV10 single point with independent-particle optics, 2 runs (8 atoms, 144 k-points, spin-polarised): 4.0 min (1 k-point for the optics, 36 empty bands) and 24 min (70 empty bands, k·p interpolation between the k-points) on 16 vCPUs (Intel Xeon).", "Together these used 16 vCPU-hours.", "Of these, the runs added for an absorption spectrum (methods run: r²SCAN+rVV10) used 7.4 vCPU-hours.", "A calculation may also rest on runs that weren't added for it."]}}